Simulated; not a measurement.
{"series": "On α-PdCl₂(110), one Pd atom takes one CF₃COO after another", "what_changes": "their number", "about": "These values are gathered from the members' own records, and the series may have further members that aren't given here. A pair of members is compared in the methods that have both. The methods disagree on it if two put it in opposite orders, each by more than any stated margin, and it's otherwise too close to tell if one is within that margin. Signs are counted likewise. A percentage is null where the mean size is within the margin. Agreement between methods doesn't show that they're right.", "quantities": [{"quantity": "the energy to take up the last ligand from its acid, in eV", "methods_and_checks": ["A model of a step in thermal atomic layer etching. Materials and reagents are varied systematically, so this pair needn't be a known or workable etch. Each value is the energy of its equation's right side less the left, so a large positive one is a very unfavourable step. What isn't in square brackets is a gas. Each gas is the one written molecule, though some would condense or form dimers, as those of Al and Ga do strongly. Plane-wave PAW DFT, with no zero-point terms. Learned potentials proposed the structures, r²SCAN+rVV10 converged them, and any other method is a single point on those. RPBE has no dispersion term, so can put a state that dispersion binds, as it does a large adsorbed molecule, far too high. This sort missed our check against the temperatures at which chlorosilanes and TiCl₄ begin to etch fluoride powders, which tests only an order. Over 17 cases, the energy of an atom's whole removal from one flat face in r²SCAN+rVV10 put 28 of 38 like pairs (74%) in the measured order, where the mark was 75% and chance gives 50%. Those cases rest on seven slabs, and no other ligand or sort of surface was tested. With two or more ligands on the atom, one search alone can miss a far lower form. "], "members": [{"member": "1", "note": "[surface] + CF₃COOH → [Pd with 1 CF₃COO] + HCl.", "r²SCAN+rVV10": 0.65, "HSE06-D3(BJ)": 0.87, "rev-vdW-DF2": 0.6, "RPBE": 0.59}, {"member": "2", "note": "[Pd with 1 CF₃COO] + CF₃COOH → [Pd with 2 CF₃COO] + HCl.", "r²SCAN+rVV10": 0.56, "HSE06-D3(BJ)": 0.67, "rev-vdW-DF2": 0.58, "RPBE": 0.6}], "agreement": {"margin": 0.03, "all methods but RPBE": {"on_each_member's_sign": {"agree": 2, "disagree": 0}, "on_each_pair's_order": {"agree": 0, "disagree": 0, "too_close_to_tell": 1}}, "all methods": {"on_each_member's_sign": {"agree": 2, "disagree": 0}, "on_each_pair's_order": {"agree": 0, "disagree": 0, "too_close_to_tell": 1}}, "HSE06-D3(BJ) against r²SCAN+rVV10": {"on_each_member's_sign": {"agree": 2, "disagree": 0}, "on_each_pair's_order": {"agree": 1, "disagree": 0}, "mean_difference": 0.165, "mean_absolute_difference_as_percent_of_the_mean_size": 27.3, "mean_absolute_difference_in_changes_between_members_as_percent_of_their_mean_size": 122.2}, "rev-vdW-DF2 against r²SCAN+rVV10": {"on_each_member's_sign": {"agree": 2, "disagree": 0}, "on_each_pair's_order": {"agree": 0, "disagree": 0, "too_close_to_tell": 1}, "mean_difference": -0.015, "mean_absolute_difference_as_percent_of_the_mean_size": 5.8, "mean_absolute_difference_in_changes_between_members_as_percent_of_their_mean_size": 77.8}, "RPBE against r²SCAN+rVV10": {"on_each_member's_sign": {"agree": 2, "disagree": 0}, "on_each_pair's_order": {"agree": 0, "disagree": 0, "too_close_to_tell": 1}, "mean_difference": -0.01, "mean_absolute_difference_as_percent_of_the_mean_size": 8.3, "mean_absolute_difference_in_changes_between_members_as_percent_of_their_mean_size": 111.1}}}, {"quantity": "the energy for the atom to leave with its ligands, in eV", "methods_and_checks": ["A model of a step in thermal atomic layer etching. Materials and reagents are varied systematically, so this pair needn't be a known or workable etch. Each value is the energy of its equation's right side less the left, so a large positive one is a very unfavourable step. What isn't in square brackets is a gas. Each gas is the one written molecule, though some would condense or form dimers, as those of Al and Ga do strongly. Plane-wave PAW DFT, with no zero-point terms. Learned potentials proposed the structures, r²SCAN+rVV10 converged them, and any other method is a single point on those. RPBE has no dispersion term, so can put a state that dispersion binds, as it does a large adsorbed molecule, far too high. This sort missed our check against the temperatures at which chlorosilanes and TiCl₄ begin to etch fluoride powders, which tests only an order. Over 17 cases, the energy of an atom's whole removal from one flat face in r²SCAN+rVV10 put 28 of 38 like pairs (74%) in the measured order, where the mark was 75% and chance gives 50%. Those cases rest on seven slabs, and no other ligand or sort of surface was tested. With two or more ligands on the atom, one search alone can miss a far lower form. "], "members": [{"member": "1", "note": "[Pd with 1 CF₃COO] → [vacancy] + PdCl(CF₃COO). In r²SCAN+rVV10 the vacancy can heal by 1.3 eV.", "r²SCAN+rVV10": 4.77, "HSE06-D3(BJ)": 4.94, "rev-vdW-DF2": 4.15, "RPBE": 2.04}, {"member": "2", "note": "[Pd with 2 CF₃COO] → [vacancy] + Pd(CF₃COO)₂. In r²SCAN+rVV10 the vacancy can heal by 1.3 eV.", "r²SCAN+rVV10": 3.69, "HSE06-D3(BJ)": 3.9, "rev-vdW-DF2": 3.11, "RPBE": 1.15}], "agreement": {"margin": 0.03, "all methods but RPBE": {"on_each_member's_sign": {"agree": 2, "disagree": 0}, "on_each_pair's_order": {"agree": 1, "disagree": 0}}, "all methods": {"on_each_member's_sign": {"agree": 2, "disagree": 0}, "on_each_pair's_order": {"agree": 1, "disagree": 0}}, "HSE06-D3(BJ) against r²SCAN+rVV10": {"on_each_member's_sign": {"agree": 2, "disagree": 0}, "on_each_pair's_order": {"agree": 1, "disagree": 0}, "mean_difference": 0.19, "mean_absolute_difference_as_percent_of_the_mean_size": 4.5, "mean_absolute_difference_in_changes_between_members_as_percent_of_their_mean_size": 3.7}, "rev-vdW-DF2 against r²SCAN+rVV10": {"on_each_member's_sign": {"agree": 2, "disagree": 0}, "on_each_pair's_order": {"agree": 1, "disagree": 0}, "mean_difference": -0.6, "mean_absolute_difference_as_percent_of_the_mean_size": 14.2, "mean_absolute_difference_in_changes_between_members_as_percent_of_their_mean_size": 3.7}, "RPBE against r²SCAN+rVV10": {"on_each_member's_sign": {"agree": 2, "disagree": 0}, "on_each_pair's_order": {"agree": 1, "disagree": 0}, "mean_difference": -2.63, "mean_absolute_difference_as_percent_of_the_mean_size": 62.3, "mean_absolute_difference_in_changes_between_members_as_percent_of_their_mean_size": 17.6}}}, {"quantity": "the energy of the whole removal from this site, in eV", "methods_and_checks": ["A model of a step in thermal atomic layer etching. Materials and reagents are varied systematically, so this pair needn't be a known or workable etch. Each value is the energy of its equation's right side less the left, so a large positive one is a very unfavourable step. What isn't in square brackets is a gas. Each gas is the one written molecule, though some would condense or form dimers, as those of Al and Ga do strongly. Plane-wave PAW DFT, with no zero-point terms. Learned potentials proposed the structures, r²SCAN+rVV10 converged them, and any other method is a single point on those. RPBE has no dispersion term, so can put a state that dispersion binds, as it does a large adsorbed molecule, far too high. This sort missed our check against the temperatures at which chlorosilanes and TiCl₄ begin to etch fluoride powders, which tests only an order. Over 17 cases, the energy of an atom's whole removal from one flat face in r²SCAN+rVV10 put 28 of 38 like pairs (74%) in the measured order, where the mark was 75% and chance gives 50%. Those cases rest on seven slabs, and no other ligand or sort of surface was tested. With two or more ligands on the atom, one search alone can miss a far lower form. "], "members": [{"member": "1", "note": "[surface] + CF₃COOH → [vacancy] + PdCl(CF₃COO) + HCl. In r²SCAN+rVV10 the vacancy can heal by 1.3 eV.", "r²SCAN+rVV10": 5.42, "HSE06-D3(BJ)": 5.81, "rev-vdW-DF2": 4.76, "RPBE": 2.62}, {"member": "2", "note": "[surface] + 2 CF₃COOH → [vacancy] + Pd(CF₃COO)₂ + 2 HCl. In r²SCAN+rVV10 the vacancy can heal by 1.3 eV.", "r²SCAN+rVV10": 4.89, "HSE06-D3(BJ)": 5.43, "rev-vdW-DF2": 4.29, "RPBE": 2.34}], "agreement": {"margin": 0.03, "all methods but RPBE": {"on_each_member's_sign": {"agree": 2, "disagree": 0}, "on_each_pair's_order": {"agree": 1, "disagree": 0}}, "all methods": {"on_each_member's_sign": {"agree": 2, "disagree": 0}, "on_each_pair's_order": {"agree": 1, "disagree": 0}}, "HSE06-D3(BJ) against r²SCAN+rVV10": {"on_each_member's_sign": {"agree": 2, "disagree": 0}, "on_each_pair's_order": {"agree": 1, "disagree": 0}, "mean_difference": 0.465, "mean_absolute_difference_as_percent_of_the_mean_size": 9.0, "mean_absolute_difference_in_changes_between_members_as_percent_of_their_mean_size": 28.3}, "rev-vdW-DF2 against r²SCAN+rVV10": {"on_each_member's_sign": {"agree": 2, "disagree": 0}, "on_each_pair's_order": {"agree": 1, "disagree": 0}, "mean_difference": -0.63, "mean_absolute_difference_as_percent_of_the_mean_size": 12.2, "mean_absolute_difference_in_changes_between_members_as_percent_of_their_mean_size": 11.3}, "RPBE against r²SCAN+rVV10": {"on_each_member's_sign": {"agree": 2, "disagree": 0}, "on_each_pair's_order": {"agree": 1, "disagree": 0}, "mean_difference": -2.67, "mean_absolute_difference_as_percent_of_the_mean_size": 51.9, "mean_absolute_difference_in_changes_between_members_as_percent_of_their_mean_size": 47.2}}}, {"quantity": "the energy of the whole removal from the bulk crystal, in eV", "methods_and_checks": ["A model of a step in thermal atomic layer etching. Materials and reagents are varied systematically, so this pair needn't be a known or workable etch. Each value is the energy of its equation's right side less the left, so a large positive one is a very unfavourable step. What isn't in square brackets is a gas. Each gas is the one written molecule, though some would condense or form dimers, as those of Al and Ga do strongly. Plane-wave PAW DFT, with no zero-point terms. Learned potentials proposed the structures, r²SCAN+rVV10 converged them, and any other method is a single point on those. RPBE has no dispersion term, so can put a state that dispersion binds, as it does a large adsorbed molecule, far too high. This sort missed our check against the temperatures at which chlorosilanes and TiCl₄ begin to etch fluoride powders, which tests only an order. Over 17 cases, the energy of an atom's whole removal from one flat face in r²SCAN+rVV10 put 28 of 38 like pairs (74%) in the measured order, where the mark was 75% and chance gives 50%. Those cases rest on seven slabs, and no other ligand or sort of surface was tested. With two or more ligands on the atom, one search alone can miss a far lower form. "], "members": [{"member": "1", "note": "[Pd's share of the crystal] + CF₃COOH → PdCl(CF₃COO) + HCl.", "r²SCAN+rVV10": 3.12, "HSE06-D3(BJ)": 3.27, "rev-vdW-DF2": 2.82, "RPBE": 1.73}, {"member": "2", "note": "[Pd's share of the crystal] + 2 CF₃COOH → Pd(CF₃COO)₂ + 2 HCl.", "r²SCAN+rVV10": 2.6, "HSE06-D3(BJ)": 2.89, "rev-vdW-DF2": 2.36, "RPBE": 1.44}], "agreement": {"margin": 0.03, "all methods but RPBE": {"on_each_member's_sign": {"agree": 2, "disagree": 0}, "on_each_pair's_order": {"agree": 1, "disagree": 0}}, "all methods": {"on_each_member's_sign": {"agree": 2, "disagree": 0}, "on_each_pair's_order": {"agree": 1, "disagree": 0}}, "HSE06-D3(BJ) against r²SCAN+rVV10": {"on_each_member's_sign": {"agree": 2, "disagree": 0}, "on_each_pair's_order": {"agree": 1, "disagree": 0}, "mean_difference": 0.22, "mean_absolute_difference_as_percent_of_the_mean_size": 7.7, "mean_absolute_difference_in_changes_between_members_as_percent_of_their_mean_size": 26.9}, "rev-vdW-DF2 against r²SCAN+rVV10": {"on_each_member's_sign": {"agree": 2, "disagree": 0}, "on_each_pair's_order": {"agree": 1, "disagree": 0}, "mean_difference": -0.27, "mean_absolute_difference_as_percent_of_the_mean_size": 9.4, "mean_absolute_difference_in_changes_between_members_as_percent_of_their_mean_size": 11.5}, "RPBE against r²SCAN+rVV10": {"on_each_member's_sign": {"agree": 2, "disagree": 0}, "on_each_pair's_order": {"agree": 1, "disagree": 0}, "mean_difference": -1.28, "mean_absolute_difference_as_percent_of_the_mean_size": 44.6, "mean_absolute_difference_in_changes_between_members_as_percent_of_their_mean_size": 44.2}}}]}